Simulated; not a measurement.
{"material": "A free film of polar orthorhombic (Pca2₁) Hf0.5Zr0.5O2 with (001) faces, 6 layers of cations thick, at its crystal's own lattice, with 1 × (NH3 taken up) on each face of the cell", "series": ["A free film of polar orthorhombic (Pca2₁) Hf0.5Zr0.5O2 with (001) faces, 6 layers of cations thick, at its crystal's own lattice, with both faces ended alike. What changes is the ending.", "A free film of a compound in the phase polar orthorhombic (Pca2₁) with (001) faces, 6 layers of cations thick, at its crystal's own lattice, with 1 × (NH3 taken up) on each face of the cell. What changes is the compound.", "A free film of Hf0.5Zr0.5O2 with faces that come from the fluorite cube's {100}, 6 layers of cations thick, at its crystal's own lattice, with 1 × (NH3 taken up) on each face of the cell. What changes is the phase and its face.", "A free film of polar orthorhombic (Pca2₁) Hf0.5Zr0.5O2 with (001) faces, 6 layers of cations thick, at its crystal's own lattice, with n × (NH3 taken up) on each face of the cell. What changes is the number n."], "method": "Plane-wave PAW DFT in VASP 6.6.1, with static nuclei and a 600 eV cutoff, on a neutral periodic film of Zr6Hf6O24H6N2 with 14 Å of vacuum and a dipole correction. It was cut from the crystal's r²SCAN+rVV10 structure (indexed on a cell of 5.249, 5.038 and 5.061 Å at 90.0°, 90.0° and 90.0°), with a face of 5.038 × 5.249 Å at 90.0°. Hf and Zr fill alternate planes, which cross the film. Energies are on a 2×2 k-mesh that is shifted off Γ. Levels are on a 2×2 one with Γ, which can miss a band's edge, and so are HSE06's energies, as differences from r²SCAN+rVV10's. One-shot HSE06 is HSE06's energy and levels on r²SCAN+rVV10's orbitals, without self-consistency. There is no vibrational energy, substrate or electrode. The learned potential PET-MAD, with an electrostatic term of ours, relaxed 966 arrangements of a face on 1 cut of the crystal, with the inside held, and then 60 whole films. It also relaxed 1 start made from the forms that like films take at another thickness or strain, in a smaller cell or in a like compound, or from its own with Hf and Zr exchanged. This film comes from such a start. With steps from PET-MAD, r²SCAN+rVV10 relaxed 6 structures, and this is the lowest. The others ended +0.51, +0.52, +0.52, +0.54 and +0.57 eV from it. One that only DFT keeps may have little or no barrier against leaving its phase. No larger cell was searched, and no other phase unless this film or a like one fell into it. Every atom was free, with no symmetry. The other functionals' values are single points on that structure and on its crystal's. By our own marks, a film keeps its phase if at most a twentieth of its middle layers' bonds break, as few are new, and as vectors they lie within 0.35 Å of the crystal's on average. A bond that moves by over 1.2 Å counts as broken.", "known_errors": ["r²SCAN+rVV10's adsorption energies of water, with no vibrations, against 10 heats measured on oxides' powders: 39% off on average (our mark is 25%), and 10 are too large in size; the changes between them are 59% off (mark 50%), and 26 of 33 go the right way. This missed our marks.", "r²SCAN+rVV10's adsorption energies of water and ammonia, with no vibrations, against 6 from thermal desorption off single faces of TiO2 and MgO: 24% off on average (our mark is 25%), and 5 are too large in size; the changes between them are 40% off (mark 50%), and 6 of 6 go the right way. This met our marks.", "r²SCAN+rVV10's surface energies with water, against 7 measured on powders: 62% off on average (our mark is 25%), and 0 are too large in size; the changes between them are 92% off (mark 50%), and 13 of 17 go the right way. This missed our marks.", "The crystals' ionisation energies in HSE06, one-shot or self-consistent, against 9 from photoemission on oxides and GaN: 7% off on average (our mark is 10%), and 3 are too large in size; the changes between them are 71% off (mark 50%), and 24 of 27 go the right way. This missed our marks.", "A search with twice the effort, from another seed, found a lower form, by over 0.02 J/m², in 3 of 34 films with an ending or moved ions that keep their phase. The largest gain was 0.09 J/m², or 8% of their mean surface energy.", "The records give the forms so found, but a film with no such start may have missed as much.", "With hydrogen on the faces, the levels depend on which of several nearly tied arrangements is lowest. In 33 of our first 94 watered films with several forms, those within 0.1 eV of each other differed by over 0.5 eV in the vacuum's step, and by up to 1.9 eV, or 30% of an ionisation energy.", "In PBEsol, Quantum ESPRESSO's energies for each area differ from VASP's by 1.1% on average, in 82 of our bare films.", "On average over the 306 of our bare Hf0.5Zr0.5O2 films that had both, one-shot HSE06 differs from self-consistent HSE06 by 0.2% in the energy for each area, +0.05 eV (+0.6%) in the ionisation energy and +0.13 eV (+2.4%) in the gap."], "doubts": ["Some of these results are doubtful; see the notes after them."], "thickness_at_the_crystal's_density_nm": 1.52, "r²SCAN+rVV10_phase": "Of the 42 bonds that its middle has as cut, it has broken 6, and it has made 3 new. As vectors they lie 0.56 Å from the crystal's. The coordination there is 6.7. So it has left its phase, as it was cut. Of the compound's crystals that we calculated, each turned and strained to fit, the nearest to its middle is monoclinic (P2₁/c), with the atoms a root-mean-square 0.06 Å off, and the next is non-polar orthorhombic (Pbcn), at 0.39 Å.", "energies": {"about": "The film's energy over that of its crystal and the gases, for the area of its two faces, so it's their mean. The cell takes up 2 NH3, as free molecules at 0 K.", "excess_energy_J_per_m2": {"r²SCAN+rVV10": 0.948, "r²SCAN": 0.754, "PBEsol": 0.662, "LDA": 0.701, "one-shot HSE06": 0.671, "HSE06": 0.665, "spread_as_percent_of_the_main_value": 30}, "the_compound's_usual_phase": "monoclinic (P2₁/c)", "the_film's_energy_over_that_phase's_crystal_and_the_gases_meV_per_cation": {"r²SCAN+rVV10": 300.1, "r²SCAN": 262.8, "PBEsol": 238.0, "LDA": 236.6, "one-shot HSE06": 251.4, "HSE06": 250.0}, "its_own_crystal's_part_of_that_meV_per_cation": {"r²SCAN+rVV10": 39.3, "r²SCAN": 55.3, "PBEsol": 55.8, "LDA": 43.9, "one-shot HSE06": 66.7, "HSE06": 67.1}, "coverage": "3.78 × (NH3 taken up) per nm²", "energy_of_the_change_from_the_bare_film_eV": {"for": "each (NH3 taken up)", "r²SCAN+rVV10": -1.372, "r²SCAN": -1.187, "PBEsol": -1.241, "LDA": -1.701, "one-shot HSE06": -1.057, "HSE06": -1.063, "methods_agree_on_the_sign": "yes"}}, "r²SCAN+rVV10_stress": {"about": "The film's stress beyond its crystal's, as the mean of its two faces. It's positive where a face would shrink, and x is along the cell's first axis.", "excess_stress_N_per_m": {"xx": -1.88, "yy": 2.01, "xy": -2.82}}, "r²SCAN+rVV10_polarisation": {"the_crystal's_bound_charge_by_formal_charges": "0.91 e on each face of the cell (55 μC/cm²), positive on the bottom"}, "levels_eV": {"the_top's_vacuum_over_the_bottom's": {"r²SCAN+rVV10": 1.04, "r²SCAN": 1.04, "PBEsol": 1.0, "LDA": 0.98, "HSE06": 1.05}, "about_the_edges": "Against the vacuum beside each face. The film's own edges are its last filled and first empty levels, wherever in the film they lie.", "the_film's_own_edges": {"r²SCAN+rVV10": {"top": {"ionisation_energy": 6.07, "electron_affinity": 1.91}, "bottom": {"ionisation_energy": 5.03, "electron_affinity": 0.86}, "gap": 4.16}, "one-shot HSE06": {"top": {"ionisation_energy": 6.81, "electron_affinity": 1.45}, "bottom": {"ionisation_energy": 5.77, "electron_affinity": 0.41}, "gap": 5.36}, "HSE06": {"top": {"ionisation_energy": 6.77, "electron_affinity": 1.65}, "bottom": {"ionisation_energy": 5.71, "electron_affinity": 0.6}, "gap": 5.11}}}, "r²SCAN+rVV10_structure": {"about": "Coordinations are Hoppe's effective ones, with their weighted bond lengths. An anion's charge is Bader's, with its hydrogens'. A face's anions are those down to 1.2 Å under its outer layer of cations.", "space_group_within_0.05_A": "P1", "its_cut_leaves_two_like_faces": false, "the_crystal": {"coordination": 6.8, "bond_A": 2.139, "bader_charge_e": 2.67, "anions": ["4 O on 3 cations at 2.11 Å, -1.33 e", "4 O on 4 cations at 2.18 Å, -1.34 e"]}, "layers_of_cations_from_the_top": {"coordination": [5.9, 6.7, 6.7, 6.6, 6.5, 5.4], "bond_A": [2.105, 2.133, 2.131, 2.13, 2.126, 2.087], "bader_charge_e": [2.61, 2.66, 2.66, 2.66, 2.66, 2.6]}, "spacings_between_them_A": [2.619, 2.627, 2.628, 2.619, 2.633], "their_changes_from_the_crystal's_percent": [3.5, 3.8, 3.9, 3.5, 4.1], "each_face's_anions_and_any_foreign_ones_inside": {"top": ["1 NH2 on 2 cations at 2.26 Å, -0.61 e", "1 O on 2 cations at 1.99 Å, -1.27 e", "1 O on 3 cations at 2.11 Å, -1.32 e", "1 OH on 2 cations at 2.16 Å, -0.68 e"], "bottom": ["1 NH3 on 1 cation at 2.34 Å, +0.05 e", "2 O on 2 cations at 2.05 Å, -1.31 e", "1 O on 3 cations at 2.06 Å, -1.29 e", "1 O on 4 cations at 2.23 Å, -1.36 e"]}, "cell_A": [[5.038, 0.0, 0.0], [-0.002, 5.249, 0.0], [0.0, 0.0, 32.2]], "fractional_positions": {"H": "0.2608 0.3018 0.7822; 0.0820 0.9203 0.7655; 0.4747 0.4914 0.7608; 0.6037 0.3542 0.2430; 0.8141 0.1108 0.2371; 0.5098 0.0927 0.2178", "O": "0.2454 0.8481 0.7553; 0.7785 0.7857 0.7369; 0.7778 0.3068 0.6990; 0.3781 0.7536 0.6766; 0.2983 0.2372 0.6690; 0.9153 0.6924 0.6513; 0.8315 0.1764 0.6159; 0.4688 0.7429 0.5959; 0.3706 0.2549 0.5880; 0.0111 0.8304 0.5674; 0.9042 0.3314 0.5356; 0.5508 0.7603 0.5143; 0.4501 0.2381 0.5066; 0.0984 0.6637 0.4851; 0.9847 0.1602 0.4544; 0.6291 0.7399 0.4331; 0.5307 0.2515 0.4243; 0.1728 0.8303 0.4046; 0.0625 0.3301 0.3730; 0.6990 0.7642 0.3528; 0.6101 0.2398 0.3400; 0.2336 0.6837 0.3238; 0.1380 0.1660 0.2869; 0.6990 0.6700 0.2730", "N": "0.3467 0.3455 0.7546; 0.6204 0.1588 0.2418", "Hf": "0.5165 0.0365 0.7177; 0.1634 0.9601 0.6261; 0.6751 0.0426 0.5577; 0.3260 0.9551 0.4634; 0.8378 0.0394 0.3945; 0.4776 0.9472 0.3017", "Zr": "0.0632 0.5725 0.7107; 0.5971 0.4559 0.6397; 0.2433 0.5421 0.5449; 0.7593 0.4541 0.4759; 0.4018 0.5419 0.3822; 0.9274 0.4535 0.3115"}}, "notes_on_the_results": {"doubts": ["This film has left the phase that it was cut from, so its values are those of the lowest form that was found, and its energy for each area isn't that phase's surface energy. ", "The bare film leaves this phase, so the energy of the change from it includes that, and is only rough. "]}, "run_times": ["a crystal's r²SCAN+rVV10 relaxation in VASP, with steps from PET-MAD, 6 runs (12 to 24 atoms): 219 to 776 s each on 16 vCPUs (AMD EPYC, Intel Xeon).", "a search of the faces with the learned potential PET-MAD, 5 runs (36 to 44 atoms): 232 to 1,072 s each on 16 vCPUs (AMD EPYC, Intel Xeon).", "a film's r²SCAN+rVV10 relaxation in VASP, with steps from PET-MAD, 17 runs (36 to 44 atoms): 450 to 4,136 s each on 16 vCPUs (AMD EPYC, Intel Xeon).", "relaxations with the learned potential PET-MAD, 4 runs (36 to 44 atoms): 31 to 91 s each on 8 vCPUs (AMD EPYC, Intel Xeon).", "a film's single points in VASP, in r²SCAN+rVV10, r²SCAN, PBEsol and the LDA, with Bader's charges by critic2, 2 runs (36 to 44 atoms): 469 to 574 s each on 16 vCPUs (Intel Xeon).", "a film's one-shot HSE06 single point in VASP, after one in r²SCAN+rVV10, 2 runs (36 to 44 atoms): 390 s each on 16 vCPUs (AMD EPYC, Intel Xeon).", "a film's HSE06 single point in VASP, after one in r²SCAN+rVV10, 2 runs (36 to 44 atoms): 2,094 to 2,566 s each on 32 vCPUs (AMD EPYC, Intel Xeon).", "a crystal's single points in VASP, in r²SCAN+rVV10, r²SCAN, PBEsol and the LDA, with Bader's charges by critic2 (12 atoms): 192 s on 8 vCPUs (AMD EPYC).", "a crystal's one-shot HSE06 single point in VASP, after one in r²SCAN+rVV10, 3 runs (12 atoms): 125 to 210 s each on 8 vCPUs (AMD EPYC).", "a crystal's HSE06 single point in VASP, after one in r²SCAN+rVV10 (12 atoms): 576 s on 16 vCPUs (Intel Xeon).", "a crystal's single points in VASP, in r²SCAN+rVV10, r²SCAN, PBEsol and the LDA, with Bader's charges by critic2, 2 runs (12 atoms): 215 to 322 s each on 16 vCPUs (AMD EPYC).", "a crystal's HSE06 single point in VASP, after one in r²SCAN+rVV10, 2 runs (12 atoms): 929 to 1,308 s each on 32 vCPUs (AMD EPYC).", "a molecule's r²SCAN+rVV10 relaxation in VASP, and its single points in the other functionals (4 atoms): 344 s on 16 vCPUs (Intel Xeon)."]}